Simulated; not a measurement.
{"series": "CHCHCO* → CCHCO* + H*, on the clean faces of conductors", "what_changes": "the face", "about": "These values are gathered from the members' own records, and the series may have further members that aren't given here. A pair of members is compared in the methods that have both. The methods disagree on it if two put it in opposite orders, each by more than any stated margin, and it's otherwise too close to tell if one is within that margin. Signs are counted likewise. A percentage is null where the mean size is within the margin. Agreement between methods doesn't show that they're right.", "quantities": [{"quantity": "the reaction's energy, in eV", "methods_and_checks": ["Plane-wave PAW DFT. rev-vdW-DF2 made the structures and vibrations, from starts that learned potentials proposed, and r²SCAN+rVV10, optB88-vdW and RPBE are single points on those structures. optB88-vdW is close kin to rev-vdW-DF2, so their agreement shows little, and RPBE has no dispersion, so it binds large fragments too weakly. A star marks what is adsorbed. Each fragment is alone in its cell on a clean face, where a film that grows is crowded and rough. Energies are electronic, with no zero-point energy unless they say so. Against 9 binding energies of H, O and small molecules on Ru, Rh and Ir, derived from measurements, the mean absolute error was 0.33 eV (29% of the mean size) in rev-vdW-DF2, 0.49 (43%) in r²SCAN+rVV10, 0.33 (29%) in optB88-vdW and 0.29 (25%) in RPBE. In rev-vdW-DF2, all of them were too strong. RPBE's error is mostly that of NH₃ and two alkanes, which it binds too weakly or not at all. In rev-vdW-DF2, 7 differences between them of over 0.2 eV (0.61 on average) were 25% off, and 100% had the right sign. So rev-vdW-DF2 missed our pass mark (0.2 eV and 25%, with differences under 50% off and 85% right in sign). Trends between faces are barely tested. No measured case had a halogen, a precursor or a large ligand, or was on Mo or a compound."], "members": [{"member": "Co(0001)", "rev-vdW-DF2": 0.02, "r²SCAN+rVV10": 0.21, "optB88-vdW": 0.06, "RPBE": 0.1}, {"member": "Ni(111)", "rev-vdW-DF2": 0.06, "r²SCAN+rVV10": 0.12, "optB88-vdW": 0.11, "RPBE": 0.14}, {"member": "Rh(111)", "rev-vdW-DF2": -0.05, "r²SCAN+rVV10": -0.09, "optB88-vdW": 0.04, "RPBE": 0.02}, {"member": "Ru(0001)", "rev-vdW-DF2": -0.2, "r²SCAN+rVV10": -0.24, "optB88-vdW": -0.15, "RPBE": -0.16}], "agreement": {"margin": 0.05, "all methods but RPBE": {"on_each_member's_sign": {"agree": 2, "disagree": 0, "too_close_to_tell": 2}, "on_each_pair's_order": {"agree": 4, "disagree": 0, "too_close_to_tell": 2}}, "all methods": {"on_each_member's_sign": {"agree": 2, "disagree": 0, "too_close_to_tell": 2}, "on_each_pair's_order": {"agree": 4, "disagree": 0, "too_close_to_tell": 2}}, "r²SCAN+rVV10 against rev-vdW-DF2": {"on_each_member's_sign": {"agree": 2, "disagree": 0, "too_close_to_tell": 2}, "on_each_pair's_order": {"agree": 5, "disagree": 0, "too_close_to_tell": 1}, "mean_difference": 0.0425, "mean_absolute_difference_as_percent_of_the_mean_size": 100.0, "mean_absolute_difference_in_changes_between_members_as_percent_of_their_mean_size": 92.9}, "optB88-vdW against rev-vdW-DF2": {"on_each_member's_sign": {"agree": 2, "disagree": 0, "too_close_to_tell": 2}, "on_each_pair's_order": {"agree": 4, "disagree": 0, "too_close_to_tell": 2}, "mean_difference": 0.0575, "mean_absolute_difference_as_percent_of_the_mean_size": 69.7, "mean_absolute_difference_in_changes_between_members_as_percent_of_their_mean_size": 17.6}, "RPBE against rev-vdW-DF2": {"on_each_member's_sign": {"agree": 2, "disagree": 0, "too_close_to_tell": 2}, "on_each_pair's_order": {"agree": 5, "disagree": 0, "too_close_to_tell": 1}, "mean_difference": 0.0675, "mean_absolute_difference_as_percent_of_the_mean_size": 81.8, "mean_absolute_difference_in_changes_between_members_as_percent_of_their_mean_size": 15.3}}}, {"quantity": "the barrier, as the rise from the reactants to the highest of them, the top and the products, in eV", "methods_and_checks": ["Plane-wave PAW DFT. rev-vdW-DF2 made the structures and vibrations, from starts that learned potentials proposed, and r²SCAN+rVV10, optB88-vdW and RPBE are single points on those structures. optB88-vdW is close kin to rev-vdW-DF2, so their agreement shows little, and RPBE has no dispersion, so it binds large fragments too weakly. A star marks what is adsorbed. Each fragment is alone in its cell on a clean face, where a film that grows is crowded and rough. Energies are electronic, with no zero-point energy unless they say so. Against 15 barriers of small molecules on Ru, Rh, Ir and NiAl, derived from measurements (three are those of functionals that match molecular beams, one of them RPBE), the mean absolute error was 0.41 eV (46% of the mean size) in rev-vdW-DF2, 0.50 (55%) in r²SCAN+rVV10, 0.35 (39%) in optB88-vdW and 0.16 (18%) in RPBE. On average rev-vdW-DF2 put the 7 from the gas 0.56 eV (77%) too low, the 5 splittings on the surface 0.29 eV (31%) too low and the 3 recombinations 0.28 eV (22%) too high. In rev-vdW-DF2, 29 differences between them of over 0.2 eV (0.87 on average) were 58% off, and 86% had the right sign. So rev-vdW-DF2 missed our pass mark (0.2 eV and 25%, with differences under 50% off and 85% right in sign). RPBE met it. Trends between faces are barely tested. No measured case had a halogen, a precursor or a large ligand, or was on Mo or a silicide."], "members": [{"member": "Co(0001)", "rev-vdW-DF2": 0.53, "r²SCAN+rVV10": 0.78, "optB88-vdW": 0.58, "RPBE": 0.63}, {"member": "Ni(111)", "rev-vdW-DF2": 0.67, "r²SCAN+rVV10": 0.71, "optB88-vdW": 0.73, "RPBE": 0.76}, {"member": "Rh(111)", "rev-vdW-DF2": 0.5, "r²SCAN+rVV10": 0.5, "optB88-vdW": 0.58, "RPBE": 0.57}, {"member": "Ru(0001)", "rev-vdW-DF2": 0.37, "r²SCAN+rVV10": 0.37, "optB88-vdW": 0.42, "RPBE": 0.4}], "agreement": {"margin": 0.05, "all methods but RPBE": {"on_each_member's_sign": {"agree": 4, "disagree": 0}, "on_each_pair's_order": {"agree": 4, "disagree": 1, "too_close_to_tell": 1}}, "all methods": {"on_each_member's_sign": {"agree": 4, "disagree": 0}, "on_each_pair's_order": {"agree": 4, "disagree": 1, "too_close_to_tell": 1}}, "r²SCAN+rVV10 against rev-vdW-DF2": {"on_each_member's_sign": {"agree": 4, "disagree": 0}, "on_each_pair's_order": {"agree": 4, "disagree": 1, "too_close_to_tell": 1}, "mean_difference": 0.0725, "mean_absolute_difference_as_percent_of_the_mean_size": 14.0, "mean_absolute_difference_in_changes_between_members_as_percent_of_their_mean_size": 84.9}, "optB88-vdW against rev-vdW-DF2": {"on_each_member's_sign": {"agree": 4, "disagree": 0}, "on_each_pair's_order": {"agree": 5, "disagree": 0, "too_close_to_tell": 1}, "mean_difference": 0.06, "mean_absolute_difference_as_percent_of_the_mean_size": 11.6, "mean_absolute_difference_in_changes_between_members_as_percent_of_their_mean_size": 10.8}, "RPBE against rev-vdW-DF2": {"on_each_member's_sign": {"agree": 4, "disagree": 0}, "on_each_pair's_order": {"agree": 5, "disagree": 0, "too_close_to_tell": 1}, "mean_difference": 0.0725, "mean_absolute_difference_as_percent_of_the_mean_size": 14.0, "mean_absolute_difference_in_changes_between_members_as_percent_of_their_mean_size": 24.7}}}]}